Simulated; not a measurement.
{"series": "Ga on Mg's site in different crystals", "what_changes": "the host, in order of its band gap", "about": "These values are gathered from the members' own records, and the series may have further members that aren't given here. A pair of members is compared in the methods that have both. The methods disagree on it if two put it in opposite orders, each by more than any stated margin, and it's otherwise too close to tell if one is within that margin. Signs are counted likewise. A percentage is null where the mean size is within the margin. Agreement between methods doesn't show that they're right.", "quantities": [{"quantity": "the donor level, at which it stops being positive, in eV below the conduction-band bottom", "methods_and_checks": ["Each member is one guest atom in a supercell at one k-point, corrected for the cell's size, and usually by a larger cell in r²SCAN, which in narrow gaps has four. With VASP its structures were searched for in PBEsol and relaxed in r²SCAN, with rVV10 where that is named. The hybrids HSE06 and DD-RSH-CAM, in our DFT code, start mainly from those and from each other's, and r²SCAN's levels are set against HSE06's band edges, so the three aren't independent. Spin–orbit coupling is left out. Where an element has several sites, members may be on different ones. A value that isn't settled is left out, and the members' own records have further doubts. On 104 measured levels r²SCAN was 14% of the gap off on average, which passed our mark. It missed on 3d metals on a site and in Ge. On 105 measured levels HSE06 was 13% of the gap off on average, which passed our mark. It missed on 3d metals on a site, on interstitials and in Ge. On 98 measured levels DD-RSH-CAM was 16% of the gap off on average, which passed our mark. It missed on 3d metals on a site, on interstitials, in Ge, on single acceptors, on interstitial hydrogen and on 3d metals. The tests of the method as it's run here weren't blind: the calculation, and our rules for which values count, were refined after results on those cases had been seen, though nothing was fitted to them. In earlier blind tests against measurement, all three passed our mark on hydrogen and missed it on single donors, and r²SCAN passed it on 3d metals and missed it on single acceptors. A level in the gap is never negative, so the tally of signs says nothing here."], "members": [{"member": "MgZn7Se8 (F-43m)", "note": "It is (+1/−1) in DD-RSH-CAM. A hydrogen-like model gives it in r²SCAN and HSE06.", "r²SCAN": 0.02, "HSE06": 0.02, "DD-RSH-CAM": 0.04}, {"member": "MgZn3Se4 (P-43m)", "note": "It is (+1/−1) in DD-RSH-CAM. A hydrogen-like model gives it in HSE06. It isn't settled in r²SCAN.", "HSE06": 0.03, "DD-RSH-CAM": 0.1}, {"member": "Mg3CdTe4 (P-43m)", "note": "It isn't settled in r²SCAN+rVV10.", "HSE06": 0.62, "DD-RSH-CAM": 0.82}, {"member": "MgZnSe2 (P-4m2)", "note": "It is (+1/−1) in DD-RSH-CAM. It isn't settled in r²SCAN+rVV10 and HSE06.", "DD-RSH-CAM": 0.34}, {"member": "MgZnO2 (Pmc2_1)", "note": "A hydrogen-like model gives it in each method.", "r²SCAN": 0.08, "HSE06": 0.08, "DD-RSH-CAM": 0.08}, {"member": "MgO (Fm-3m)", "note": "It is (+1/−1) in HSE06 and DD-RSH-CAM. It isn't settled in r²SCAN.", "HSE06": 0.85, "DD-RSH-CAM": 1.25}, {"member": "MgAl2O4 (Fd-3m)", "note": "It is (+1/−1) in DD-RSH-CAM. It isn't settled in r²SCAN.", "HSE06": 0.67, "DD-RSH-CAM": 1.19}, {"member": "MgF2 (P4_2/mnm)", "note": "It is (+1/−1) in each method.", "r²SCAN": 2.48, "HSE06": 2.41, "DD-RSH-CAM": 3.63}], "agreement": {"margin": 0.05, "all methods": {"on_each_member's_sign": {"agree": 5, "disagree": 0, "too_close_to_tell": 2}, "on_each_pair's_order": {"agree": 17, "disagree": 0, "too_close_to_tell": 4}}, "HSE06 against DD-RSH-CAM": {"on_each_member's_sign": {"agree": 5, "disagree": 0, "too_close_to_tell": 2}, "on_each_pair's_order": {"agree": 17, "disagree": 0, "too_close_to_tell": 4}, "mean_difference": -0.347, "mean_absolute_difference_as_percent_of_the_mean_size": 34.2, "mean_absolute_difference_in_changes_between_members_as_percent_of_their_mean_size": 35.1}, "r²SCAN against DD-RSH-CAM": {"on_each_member's_sign": {"agree": 2, "disagree": 0, "too_close_to_tell": 1}, "on_each_pair's_order": {"agree": 2, "disagree": 0, "too_close_to_tell": 1}, "mean_difference": -0.39, "mean_absolute_difference_as_percent_of_the_mean_size": 31.2, "mean_absolute_difference_in_changes_between_members_as_percent_of_their_mean_size": 32.0}}}, {"quantity": "the acceptor level, at which it turns negative, in eV above the valence-band top", "methods_and_checks": ["Each member is one guest atom in a supercell at one k-point, corrected for the cell's size, and usually by a larger cell in r²SCAN, which in narrow gaps has four. With VASP its structures were searched for in PBEsol and relaxed in r²SCAN, with rVV10 where that is named. The hybrids HSE06 and DD-RSH-CAM, in our DFT code, start mainly from those and from each other's, and r²SCAN's levels are set against HSE06's band edges, so the three aren't independent. Spin–orbit coupling is left out. Where an element has several sites, members may be on different ones. A value that isn't settled is left out, and the members' own records have further doubts. On 104 measured levels r²SCAN was 14% of the gap off on average, which passed our mark. It missed on 3d metals on a site and in Ge. On 105 measured levels HSE06 was 13% of the gap off on average, which passed our mark. It missed on 3d metals on a site, on interstitials and in Ge. On 98 measured levels DD-RSH-CAM was 16% of the gap off on average, which passed our mark. It missed on 3d metals on a site, on interstitials, in Ge, on single acceptors, on interstitial hydrogen and on 3d metals. The tests of the method as it's run here weren't blind: the calculation, and our rules for which values count, were refined after results on those cases had been seen, though nothing was fitted to them. In earlier blind tests against measurement, all three passed our mark on hydrogen and missed it on single donors, and r²SCAN passed it on 3d metals and missed it on single acceptors. A level in the gap is never negative, so the tally of signs says nothing here."], "members": [{"member": "MgZn7Se8 (F-43m)", "note": "It is (+1/−1) in DD-RSH-CAM. None was found in r²SCAN and HSE06.", "DD-RSH-CAM": 3.16}, {"member": "MgZn3Se4 (P-43m)", "note": "It is (+1/−1) in DD-RSH-CAM. None is counted, though there may be one, in r²SCAN and HSE06.", "DD-RSH-CAM": 3.27}, {"member": "Mg3CdTe4 (P-43m)", "note": "It isn't settled in r²SCAN+rVV10.", "HSE06": 2.17, "DD-RSH-CAM": 2.55}, {"member": "MgZnSe2 (P-4m2)", "note": "It is (+1/−1) in DD-RSH-CAM. None is counted, though there may be one, in r²SCAN+rVV10. It isn't settled in HSE06.", "DD-RSH-CAM": 3.41}, {"member": "MgZnO2 (Pmc2_1)", "note": "None was found in each method."}, {"member": "MgO (Fm-3m)", "note": "It is (+1/−1) in HSE06 and DD-RSH-CAM. None is counted, though there may be one, in r²SCAN.", "HSE06": 5.68, "DD-RSH-CAM": 7.27}, {"member": "MgAl2O4 (Fd-3m)", "note": "It is (+1/−1) in DD-RSH-CAM. None is counted, though there may be one, in r²SCAN.", "HSE06": 6.52, "DD-RSH-CAM": 8.04}, {"member": "MgF2 (P4_2/mnm)", "note": "It is (+1/−1) in each method.", "r²SCAN": 6.99, "HSE06": 7.06, "DD-RSH-CAM": 10.58}], "agreement": {"margin": 0.05, "all methods": {"on_each_member's_sign": {"agree": 4, "disagree": 0}, "on_each_pair's_order": {"agree": 6, "disagree": 0}}, "HSE06 against DD-RSH-CAM": {"on_each_member's_sign": {"agree": 4, "disagree": 0}, "on_each_pair's_order": {"agree": 6, "disagree": 0}, "mean_difference": -1.75, "mean_absolute_difference_as_percent_of_the_mean_size": 24.6, "mean_absolute_difference_in_changes_between_members_as_percent_of_their_mean_size": 38.2}}}, {"quantity": "formation energy from the elements at 0 K, with the Fermi level in mid-gap, in eV", "methods_and_checks": ["The guest comes from its element at 0 K, and any atom that it replaces returns to its own, so no compound limits their chemical potentials. The Fermi level is in the middle of HSE06's gap, and each method has its own lowest charge there. The elements have r²SCAN's structures and magnetic orders in each method, but for weak moments and moves worth under 0.05 eV, and any change that r²SCAN found in a larger supercell is added in each. Unless it's noted otherwise, the r²SCAN and rev-vdW-DF2 values are VASP's, shifted by our DFT code's difference from it on single points in r²SCAN. The HSE06 value comes from the same code and supercells as its levels, with no dispersion forces. The rev-vdW-DF2 value comes from single points in VASP on r²SCAN's structures and spins, at each charge within 0.5 eV of the lowest in r²SCAN. HSE06's and rev-vdW-DF2's formation energies haven't been checked against measurements."], "members": [{"member": "MgZn7Se8 (F-43m)", "r²SCAN": 1.37, "HSE06": 1.18, "rev-vdW-DF2": 1.25}, {"member": "MgZn3Se4 (P-43m)", "r²SCAN": 1.38, "HSE06": 1.19, "rev-vdW-DF2": 1.23}, {"member": "Mg3CdTe4 (P-43m)", "HSE06": 1.45}, {"member": "MgZnSe2 (P-4m2)", "r²SCAN+rVV10": 1.45, "HSE06": 1.24, "rev-vdW-DF2": 1.28}, {"member": "MgZnO2 (Pmc2_1)", "r²SCAN": 0.74, "HSE06": 0.6, "rev-vdW-DF2": 0.8}, {"member": "MgO (Fm-3m)", "r²SCAN": 2.46, "HSE06": 2.38, "rev-vdW-DF2": 2.51}, {"member": "MgAl2O4 (Fd-3m)", "r²SCAN": 1.93, "HSE06": 1.89, "rev-vdW-DF2": 1.96}, {"member": "MgF2 (P4_2/mnm)", "note": "The shift of VASP's values is 0.21 eV downwards.", "r²SCAN": 3.34, "HSE06": 3.23, "rev-vdW-DF2": 3.44}], "agreement": {"margin": 0.1, "all methods": {"on_each_member's_sign": {"agree": 7, "disagree": 0}, "on_each_pair's_order": {"agree": 18, "disagree": 0, "too_close_to_tell": 3}}, "rev-vdW-DF2 against HSE06": {"on_each_member's_sign": {"agree": 7, "disagree": 0}, "on_each_pair's_order": {"agree": 18, "disagree": 0, "too_close_to_tell": 3}, "mean_difference": 0.109, "mean_absolute_difference_as_percent_of_the_mean_size": 6.5, "mean_absolute_difference_in_changes_between_members_as_percent_of_their_mean_size": 8.1}, "r²SCAN against HSE06": {"on_each_member's_sign": {"agree": 6, "disagree": 0}, "on_each_pair's_order": {"agree": 14, "disagree": 0, "too_close_to_tell": 1}, "mean_difference": 0.125, "mean_absolute_difference_as_percent_of_the_mean_size": 7.2, "mean_absolute_difference_in_changes_between_members_as_percent_of_their_mean_size": 6.4}}}]}